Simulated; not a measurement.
{"formula": "C14H10O2", "space_group": "P-1", "property": "electric field gradients and quadrupole couplings", "method": {"name": "r²SCAN+rVV10", "program": "dft", "known_error": "In our tests on 74 crystals, 83 quadrupole couplings of various elements lay typically 10% from the measured ones, and within 25% four times in five, though small ones can be far off."}, "notes": ["The gradients are for atoms at rest. Vzz is the tensor's principal value of largest size. A coupling is the size of eQVzz/h, for the isotope's tabulated quadrupole moment Q (Stone, IAEA, INDC(NDS)-0833, 2021). A site's number counts its element's sites in the structure's order.", "Our tests had no ²H. Where water or a CH₃, NH₃ or NH₄ group turns, a measured coupling is an average, and can be far smaller.", "The remaining notes are on the crystal's structure and ground state.", "In a crystal of molecules, the gap in r²SCAN+rVV10 was typically 35 to 45% narrower than by G₀W₀ in our tests."], "values": {"sites": {"C1": {"Vzz_1e21_V_per_m2": 2.28, "asymmetry": 0.34}, "C2": {"Vzz_1e21_V_per_m2": 3.24, "asymmetry": 0.05}, "C3": {"Vzz_1e21_V_per_m2": -3.81, "asymmetry": 0.4}, "C4": {"Vzz_1e21_V_per_m2": 2.34, "asymmetry": 0.34}, "C5": {"Vzz_1e21_V_per_m2": -3.83, "asymmetry": 0.31}, "C6": {"Vzz_1e21_V_per_m2": 2.87, "asymmetry": 0.25}, "C7": {"Vzz_1e21_V_per_m2": 3.47, "asymmetry": 0.03}, "C8": {"Vzz_1e21_V_per_m2": 1.86, "asymmetry": 0.29}, "C9": {"Vzz_1e21_V_per_m2": 0.82, "asymmetry": 0.57}, "C10": {"Vzz_1e21_V_per_m2": 3.06, "asymmetry": 0.17}, "C11": {"Vzz_1e21_V_per_m2": 1.89, "asymmetry": 0.27}, "C12": {"Vzz_1e21_V_per_m2": 4.21, "asymmetry": 0.21}, "C13": {"Vzz_1e21_V_per_m2": 2.7, "asymmetry": 0.12}, "C14": {"Vzz_1e21_V_per_m2": 3.24, "asymmetry": 0.18}, "H1": {"Vzz_1e21_V_per_m2": 2.88, "asymmetry": 0.07, "isotope": "2H", "quadrupole_coupling_size_MHz": 0.199, "highest_NQR_line_MHz": 0.153}, "H2": {"Vzz_1e21_V_per_m2": 2.8, "asymmetry": 0.07, "isotope": "2H", "quadrupole_coupling_size_MHz": 0.194, "highest_NQR_line_MHz": 0.148}, "H3": {"Vzz_1e21_V_per_m2": 2.75, "asymmetry": 0.03, "isotope": "2H", "quadrupole_coupling_size_MHz": 0.19, "highest_NQR_line_MHz": 0.144}, "H4": {"Vzz_1e21_V_per_m2": 2.89, "asymmetry": 0.07, "isotope": "2H", "quadrupole_coupling_size_MHz": 0.2, "highest_NQR_line_MHz": 0.153}, "H5": {"Vzz_1e21_V_per_m2": 2.78, "asymmetry": 0.06, "isotope": "2H", "quadrupole_coupling_size_MHz": 0.192, "highest_NQR_line_MHz": 0.147}, "H6": {"Vzz_1e21_V_per_m2": 2.82, "asymmetry": 0.05, "isotope": "2H", "quadrupole_coupling_size_MHz": 0.195, "highest_NQR_line_MHz": 0.149}, "H7": {"Vzz_1e21_V_per_m2": 2.74, "asymmetry": 0.04, "isotope": "2H", "quadrupole_coupling_size_MHz": 0.189, "highest_NQR_line_MHz": 0.144}, "H8": {"Vzz_1e21_V_per_m2": 2.77, "asymmetry": 0.04, "isotope": "2H", "quadrupole_coupling_size_MHz": 0.191, "highest_NQR_line_MHz": 0.145}, "H9": {"Vzz_1e21_V_per_m2": 2.9, "asymmetry": 0.07, "isotope": "2H", "quadrupole_coupling_size_MHz": 0.201, "highest_NQR_line_MHz": 0.154}, "H10": {"Vzz_1e21_V_per_m2": 2.87, "asymmetry": 0.04, "isotope": "2H", "quadrupole_coupling_size_MHz": 0.199, "highest_NQR_line_MHz": 0.151}, "O1": {"Vzz_1e21_V_per_m2": 15.7, "asymmetry": 0.34, "Vzz_axis": "at 30° to its shortest bond (to C)", "isotope": "17O", "quadrupole_coupling_size_MHz": 9.69, "highest_NQR_line_MHz": 2.84}, "O2": {"Vzz_1e21_V_per_m2": -16.5, "asymmetry": 0.02, "Vzz_axis": "at 90° to its shortest bond (to C)", "isotope": "17O", "quadrupole_coupling_size_MHz": 10.2, "highest_NQR_line_MHz": 3.05}}}, "structure": {"cell": {"a": 8.108, "b": 8.16, "c": 8.572, "alpha": 93.87, "beta": 116.84, "gamma": 103.92}, "sites": [["C", "2i", 0.1436, 0.2906, 0.1839], ["C", "2i", 0.1727, 0.3577, 0.0516], ["C", "2i", 0.189, 0.1399, 0.2259], ["C", "2i", 0.2042, 0.904, 0.5683], ["C", "2i", 0.2193, 0.9454, 0.4192], ["C", "2i", 0.2457, 0.277, 0.9576], ["C", "2i", 0.2563, 0.7633, 0.6328], ["C", "2i", 0.257, 0.0533, 0.1325], ["C", "2i", 0.2794, 0.3576, 0.8183], ["C", "2i", 0.2857, 0.1251, -0.0007], ["C", "2i", 0.2856, 0.8474, 0.3331], ["C", "2i", 0.3013, 0.8939, 0.1772], ["C", "2i", 0.3233, 0.6633, 0.549], ["C", "2i", 0.3382, 0.7059, 0.4018], ["H", "2i", 0.0895, 0.3538, 0.2578], ["H", "2i", 0.1444, 0.4786, 0.0221], ["H", "2i", 0.1422, 0.3371, 0.6958], ["H", "2i", 0.1527, 0.9833, 0.6311], ["H", "2i", 0.2496, 0.7341, 0.7519], ["H", "2i", 0.3476, 0.0612, 0.9341], ["H", "2i", 0.3739, 0.3043, 0.7859], ["H", "2i", 0.3469, 0.4969, 0.8663], ["H", "2i", 0.3666, 0.5547, 0.6018], ["H", "2i", 0.3919, 0.6323, 0.3357], ["O", "2i", 0.1664, 0.0856, 0.3638], ["O", "2i", 0.3487, 0.8057, 0.0915]], "relaxed_in": "r²SCAN+rVV10", "starting_structure": "a measured one from the Crystallography Open Database"}, "ground_state": {"method": "r²SCAN+rVV10", "program": "dft", "energy_above_hull_meV_per_atom": 187, "magnetic_order": "none"}, "notes_on_the_results": {"notes": ["By Löwdin's projections, O1's p orbital along the axis of Vzz holds 1.26 electrons, and the two across it 1.70 each on average; O2's p orbital along the axis of Vzz holds 1.85 electrons, and the two across it 1.46 each on average. These counts move charge from anions to cations, so they compare only between sites with like neighbours, and to about 0.03 electron. In our tests such counts followed large changes of a gradient, but not always those of about 10%.", "The remaining notes are on the crystal's structure and ground state.", "Its volume ends 7% smaller than in the measured structure from which it began. The calculation leaves out thermal and zero-point expansion."]}, "run_times": {"this_property": ["r²SCAN+rVV10 single point with electric field gradients (52 atoms, 96 k-points): 20 s on 16 vCPUs (AMD EPYC).", "r²SCAN+rVV10 single point (52 atoms, 96 k-points): 34 s on 16 vCPUs (AMD EPYC).", "Together these used 14 vCPU-minutes."]}}